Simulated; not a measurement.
{"formula": "C14H6CaCuN2O8", "space_group": "P2_1/c", "property": "relaxed structure and formation energy", "method": {"name": "r²SCAN+rVV10", "program": "dft", "known_error": "On molecular and organic crystals with hydrogen in our tests, none with a Hubbard U, it put 14 formation energies 0.1 eV per atom below their measured enthalpies, and made volumes 5% too small, on average. Its competing phases and elements may have used any of our builds. Put on one zero, their energies agreed within 0.13 meV per atom in nine of ten, but about one magnetic run in fifty ended in another state."}, "notes": ["The hull is built from a list of measured and predicted phases of these elements, in the same method. Most of those were relaxed by a learned potential and then loosely by DFT, which in a few left the potential's cell as it was.", "In our tests the cohesive energies of 22 transition metals missed by 0.4 eV per atom on average, and a compound carries its elements' errors in proportion.", "An organic compound can lie far above the hull and still keep, since its bonds change only over high barriers.", "The groups are judged by their atoms' distances, and leave out bonds to metals.", "A label such as C1 counts that element's sites, in the structure's order.", "Our list of phases has no other structure of this formula, so none was compared.", "r²SCAN binds monovalent Cu in oxides too weakly against divalent Cu and the metal, by about 0.1 eV for each Cu atom in our test against measurement. So it makes Cu₂O unstable against CuO and Cu, though the real one is stable.", "Without a U, the gap in r²SCAN+rVV10 of a compound with moments on an open d shell can be several times too narrow.", "r²SCAN+rVV10 can choose the wrong magnetic order, or give one to a crystal that really has none."], "caution": "Some of these results are doubtful; see the notes after them.", "values": {"formation_energy_eV_per_atom": -0.652, "energy_above_hull_meV_per_atom": 191, "cohesive_energy_eV_per_atom": 5.67, "band_gap_eV": 1.84, "gap_is_direct": false, "least_direct_gap_eV": 2.2, "density_g_per_cm3": 2.15, "volume_Å3_per_atom": 10.49, "magnetic_order": "ferromagnetic", "kind_of_order_is_decided_in_this_method": false, "net_moment_μB_per_formula_unit": 1.0, "covalent_groups_of_non_metals_per_formula_unit": {"C7H3NO4": 2}, "dimensions_of_bonding": 3, "is_polar": false, "nearest_neighbours_Å": {"C–H": 1.08, "C–O": 1.24, "C–N": 1.33, "C–C": 1.38, "Cu–N": 1.93, "Ca–O": 2.27}, "neighbours": {"Ca": "6 O (2 at 2.27, 2 at 2.33 and 2 at 2.41 Å) [CaO₆ octahedron, angles 85 to 95°]", "Cu": "2 N at 1.93 Å and 2 O at 1.94 Å [CuN₂O₂ square, angles 85 to 95°]", "C1 and C5": "2 O at 1.24 to 1.27 Å (124 to 126° apart) and 1 C at 1.50 to 1.51 Å", "C2 and C4": "1 H at 1.08 Å and 2 C at 1.38 to 1.39 Å (C–C–C 118 to 120°)", "C3": "1 N at 1.34 Å and 2 C at 1.38 and 1.50 Å", "C6": "3 C (2 at 1.39 and 1 at 1.51 Å)", "C7": "1 H at 1.08 Å, 1 N at 1.33 Å and 1 C at 1.39 Å (N–C–C 121°)", "O1, O2 and O4": "1 C at 1.24 to 1.26 Å and 1 Ca at 2.27 to 2.41 Å", "O3": "1 C at 1.27 Å and 1 Cu at 1.94 Å (C–O–Cu 113°)", "N": "2 C at 1.33 and 1.34 Å (120° apart) and 1 Cu at 1.93 Å", "H1, H2 and H3": "1 C at 1.08 Å"}, "lowest_mixture_of_other_formulas": [{"formula": "C", "share_of_atoms": 0.328}, {"formula": "NH4HCO3", "space_group": "Pccn", "share_of_atoms": 0.312, "formation_energy_eV_per_atom": -0.965, "structure_is_from": "the Materials Project"}, {"formula": "CaCO3", "space_group": "Pnma", "share_of_atoms": 0.156, "formation_energy_eV_per_atom": -2.484, "structure_is_from": "the Materials Project"}, {"formula": "C3H3O3N3", "space_group": "C2/c", "share_of_atoms": 0.125, "formation_energy_eV_per_atom": -0.711, "structure_is_from": "the Materials Project"}, {"formula": "CO2", "space_group": "Pa-3", "share_of_atoms": 0.047, "formation_energy_eV_per_atom": -1.384, "structure_is_from": "the Materials Project"}, {"formula": "Cu", "share_of_atoms": 0.031}], "energy_above_that_mixture_meV_per_atom": 191}, "structure": {"cell": {"a": 4.845, "b": 15.169, "c": 9.469, "beta": 105.25}, "sites": [["Ca", "2a", 0, 0, 0], ["Cu", "2d", 0.5, 0, 0.5], ["C", "4e", 0.1515, 0.0199, 0.6792], ["C", "4e", 0.1823, 0.1856, 0.7264], ["C", "4e", 0.2598, 0.1109, 0.6622], ["C", "4e", 0.2806, 0.2331, 0.192], ["C", "4e", 0.4404, 0.642, 0.4456], ["C", "4e", 0.4605, 0.2294, 0.0991], ["C", "4e", 0.4645, 0.6923, 0.9574], ["O", "4e", 0.0268, 0.5089, 0.7489], ["O", "4e", 0.2285, 0.6411, 0.499], ["O", "4e", 0.2431, 0.5414, 0.1114], ["O", "4e", 0.4176, 0.0762, 0.0735], ["N", "4e", 0.4327, 0.1151, 0.5722], ["H", "4e", 0.0432, 0.1795, 0.7989], ["H", "4e", 0.2181, 0.1721, 0.2346], ["H", "4e", 0.3246, 0.6915, 0.0297]], "relaxed_in": "r²SCAN+rVV10", "before_relaxation": {"source": "a measured one from the Crystallography Open Database", "space_group": "P2_1/c", "cell": {"a": 4.915, "b": 15.297, "c": 9.571, "beta": 103.36}, "sites": [["Ca", "2a", 0, 0, 0], ["Cu", "2d", 0.5, 0, 0.5], ["C", "4e", 0.1518, 0.0212, 0.6792], ["C", "4e", 0.1769, 0.1864, 0.7221], ["C", "4e", 0.2564, 0.1122, 0.6597], ["C", "4e", 0.274, 0.2335, 0.1873], ["C", "4e", 0.4487, 0.6417, 0.4503], ["C", "4e", 0.4535, 0.2292, 0.0947], ["C", "4e", 0.4692, 0.6932, 0.9603], ["O", "4e", 0.022, 0.5106, 0.7474], ["O", "4e", 0.2338, 0.6399, 0.499], ["O", "4e", 0.2446, 0.5396, 0.1122], ["O", "4e", 0.4047, 0.0777, 0.0654], ["N", "4e", 0.4306, 0.1159, 0.5699], ["H", "4e", 0.063, 0.1804, 0.782], ["H", "4e", 0.224, 0.1846, 0.221], ["H", "4e", 0.357, 0.6935, 0.023]]}}, "measured": ["Measured at 100 K: a = 4.915 Å, b = 15.297 Å, c = 9.571 Å and β = 103.36° (Saha et al., Inorganic chemistry, 2016; COD 4347529). The relaxed volume is 4.1% smaller. In the measured cell, the relaxed fractional coordinates put every atom but H within 0.10 Å of its measured place, and every H within 0.24 Å. A measured place of H is often rough, above all where it was found with X-rays, which hardly see H and put it too near the atom that it is bonded to."], "notes_on_the_results": {"notes": ["DFT reaches this structure both by itself and after a learned potential has taken the relaxation's first steps. No distortion of lower symmetry was looked for, except any that an order of spins or orbitals brings, so the crystal may be unstable against one.", "The lowest orders that were compared lie within 1 meV per magnetic atom of each other, so in this method the crystal would order only below about 10 K, if at all, unless other pairs of spins couple more strongly.", "The formation energy is relative to fcc Ca, fcc Cu, graphite, O₂ molecules, N₂ molecules and H₂ molecules.", "The magnetic order is undecided, since the lowest states are too close to rank with confidence.", "The band gap runs from the top of the valence bands at the zone-boundary point k = (0.5, 0.5, 0) in the majority spin to the bottom of the conduction bands at Γ in the other. The least direct gap within one spin lies at a point near k = (0, 0, 0.17). Here k is in the reciprocal axes of the conventional cell."]}, "run_times": {"relaxation_and_ground_state": ["The learned potential PET-MAD, first guess at the structure, which DFT may not use (64 atoms): 30 s on 4 vCPUs (AMD EPYC).", "r²SCAN+rVV10 single point, 14 runs: from 8 s (64 atoms, 10 k-points, light settings) to 96 s (64 atoms, 64 k-points, spin-polarised) on 16 vCPUs, summing to 6.0 min.", "r²SCAN+rVV10 relaxation, 2 runs (64 atoms, spin-polarised): 32 s (8 k-points, 7 steps) and 42 s (16 k-points, 10 steps) on 16 vCPUs (AMD EPYC).", "r²SCAN+rVV10 single point with band energies, 2 runs (64 atoms, 64 k-points, spin-polarised): 80 s (bands at 54 k-points) and 1.7 min (bands at 21 k-points) on 16 vCPUs.", "Together these used 2.8 vCPU-hours."]}}